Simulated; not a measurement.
{"material": "amorphous P₁₀Se₉₀", "family": "infrared chalcogenide glasses", "design": {"base": "Se", "second": "P", "second_percent": 10, "third": null, "third_percent": 0, "fourth": null, "fourth_percent": 0}, "nominal_atomic_percent": {"P": 10.0, "Se": 90.0}, "method": "One cell of this glass, which learned potentials quenched from the melt and DFT then relaxed. One cell's values scatter about the glass's. The melts were cooled under a load, which was chosen to bring six trial glasses near their measured densities. So fast a quench leaves more disorder than a real glass has, and the composition may really crystallise or unmix. VASP then calculated the cells in r²SCAN+rVV10 at one k-point, without spin. A cell counts as relaxed if no force is over 0.15 eV/Å. A learned potential proposes how the ions follow a strain or a field, and directions in which it slides are pinned. That can leave one cell's modulus a fifth too high. The moduli are Voigt's averages, an upper bound. Neighbours are counted within 0.4 Å of the sum of their covalent radii but not across four-membered rings, and their means are over the atoms. The mean bond length averages each kind of bond's median. The formation energy is from the elements' crystals and molecules, whose runs had their own cutoff and k-meshes, with no correction. The electrons' responses are plain r²SCAN's. The spectrum is of independent electrons on a finer mesh, with the empty bands raised by HSE06's shift. Tauc's line is fitted where α is 100,000 to 400,000 per cm. The index is at 1550 nm, from that spectrum alone. The index leaves out the defects' absorption, below the Tauc gap or under 0.25 eV in r²SCAN. A nearly gapless cell's index can be a fifth from the others'.", "check_against_measurements": {"summary": "Against measurements on chalcogenide films and glasses, this method's mean error, and its root-mean-square error in a change, were: density 3% low and 4% (32 cases, and 1 with no value); Young's modulus 14% low and 20% (32 cases); index 7% high and 11% (18 cases); dielectric constant κ 4% high and 24% (8 cases, and 2 with no value); Tauc gap 22% low and 29% (27 cases). Over amorphous materials of all sorts, they were 1% high and 2% for 50 bond lengths, and 1% high and 13% for 53 coordination numbers. Between like materials the Tauc gap did no better than predicting no change. There were too few cases to judge dielectric constant κ. No formation energy or thermal conductivity was compared.", "properties": {"density": {"bar": "met", "least_change_taken_as_resolved": "10%"}, "Young's modulus": {"bar": "missed, with an error in a change of 20%, against a bar of 13% and 44% for predicting no change", "least_change_taken_as_resolved": "22%"}, "refractive index": {"bar": "missed, with an error in a change of 11%, against a bar of 3.5% and 22% for predicting no change", "least_change_taken_as_resolved": "13%"}, "mean bond length": {"bar": "missed, with an error in a change of 2.7% among films, against a bar of 2% and 22% for predicting no change", "least_change_taken_as_resolved": "4%"}, "mean coordination number": {"bar": "missed, with an error in a change of 13% (15% among films), against a bar of 10% and 69% for predicting no change", "least_change_taken_as_resolved": "17%"}}, "failed": {"Tauc gap, between like materials": "an error in a change of 29%, against a bar of 9% and 24% for predicting no change"}}, "atoms_in_the_cell": {"P": 10, "Se": 90}, "density_g_per_cm3": 4.009, "youngs_modulus_gpa": 12.065, "mean_coordination": 2.1, "mean_bond_length_angstrom": 2.334, "formation_energy_ev_per_atom": 0.067, "bulk_modulus_gpa": 10.905, "shear_modulus_gpa": 4.585, "failures": [], "structure_from_the_learned_potential": {"cubic_cell_side_angstrom": 14.532, "positions_angstrom": {"P": [[2.525, 5.327, 4.014], [6.241, 7.914, 6.678], [8.204, 5.207, 8.134], [12.445, 1.497, 10.168], [6.196, 10.476, 4.164], [4.689, 3.302, 1.787], [10.51, 13.2, 6.29], [11.822, 3.331, 1.569], [12.415, 9.272, 3.495], [10.528, 0.78, 3.478]], "Se": [[3.96, 11.252, 0.934], [10.594, 12.063, 14.026], [8.211, 10.814, 11.447], [8.534, 4.401, 13.423], [7.331, 13.468, 2.502], [1.328, 9.249, 9.401], [4.008, 9.851, 4.493], [2.79, 7.356, 13.596], [6.839, 2.985, 12.037], [14.503, 10.628, 8.029], [6.366, 10.755, 0.499], [0.506, 6.793, 13.432], [6.619, 8.684, 1.451], [8.381, 7.318, 7.221], [11.821, 12.566, 7.806], [3.587, 8.108, 11.487], [3.959, 4.625, 10.508], [3.362, 9.479, 2.215], [11.816, 5.363, 1.047], [4.507, 1.024, 7.393], [13.728, 0.623, 0.337], [14.168, 0.198, 10.855], [2.111, 12.938, 12.687], [4.547, 10.241, 11.692], [7.932, 13.792, 8.841], [4.875, 4.36, 12.613], [11.207, 0.715, 5.672], [3.23, 12.256, 7.213], [13.006, 5.637, 6.048], [4.032, 14.303, 13.264], [4.738, 2.544, 3.94], [8.849, 6.26, 2.813], [7.55, 7.9, 12.86], [11.534, 8.556, 14.46], [8.241, 13.43, 6.542], [5.707, 6.81, 4.697], [3.495, 0.25, 0.934], [10.82, 3.058, 3.621], [6.89, 10.12, 6.35], [8.197, 0.965, 3.349], [12.963, 11.162, 11.676], [8.9, 1.3, 9.436], [12.868, 1.984, 8.182], [10.694, 1.82, 0.278], [2.757, 2.62, 10.239], [10.109, 4.073, 7.669], [5.74, 12.718, 4.139], [4.704, 7.824, 8.108], [14.079, 4.417, 10.907], [13.946, 2.54, 1.679], [10.542, 9.082, 9.329], [5.888, 7.083, 14.405], [11.132, 8.232, 5.08], [2.576, 3.113, 4.629], [0.457, 7.416, 2.264], [10.559, 0.409, 10.898], [0.672, 4.488, 12.937], [6.527, 4.057, 7.662], [0.358, 4.497, 6.899], [11.102, 7.216, 12.545], [4.433, 1.075, 9.753], [13.396, 13.484, 1.989], [0.28, 10.228, 12.806], [12.104, 3.278, 11.523], [9.202, 8.355, 3.748], [8.679, 3.055, 0.69], [9.843, 10.008, 0.564], [1.978, 6.167, 7.203], [3.95, 5.411, 2.173], [0.723, 7.038, 9.076], [11.731, 5.786, 8.002], [12.67, 11.418, 4.312], [7.531, 12.919, 11.981], [13.016, 13.413, 12.448], [3.117, 11.922, 10.864], [12.229, 8.21, 10.755], [2.741, 2.482, 0.972], [8.68, 5.585, 10.315], [7.416, 5.258, 4.417], [1.487, 11.07, 6.281], [0.424, 5.237, 3.088], [8.869, 13.523, 14.028], [10.376, 11.972, 4.373], [0.719, 12.126, 1.649], [14.285, 10.263, 0.566], [14.526, 8.774, 4.157], [10.039, 11.273, 9.842], [6.662, 1.204, 13.38], [6.98, 7.272, 10.742], [2.52, 0.006, 6.85]]}}, "structure_relaxed_by_dft": {"cubic_cell_side_angstrom": 14.538, "positions_angstrom": {"P": [[2.623, 5.455, 4.095], [6.248, 7.936, 6.702], [8.193, 5.196, 8.121], [12.474, 1.461, 10.071], [6.16, 10.447, 4.15], [4.726, 3.286, 1.892], [10.416, 13.153, 6.165], [11.92, 3.329, 1.578], [12.353, 9.16, 3.564], [10.481, 0.697, 3.355]], "Se": [[3.848, 11.169, 0.832], [10.592, 11.96, 13.745], [8.169, 10.801, 11.444], [8.6, 4.528, 13.485], [7.339, 13.391, 2.37], [1.38, 9.353, 9.507], [3.947, 9.925, 4.432], [2.767, 7.216, 13.715], [6.839, 2.942, 12.102], [0.09, 10.869, 8.225], [6.26, 10.718, 0.43], [0.511, 6.545, 13.681], [6.568, 8.682, 1.449], [8.368, 7.366, 7.292], [11.702, 12.468, 7.663], [3.485, 8.028, 11.566], [4.062, 4.643, 10.494], [3.313, 9.413, 2.163], [11.912, 5.392, 1.227], [4.574, 1.071, 7.512], [13.872, 0.737, 0.22], [14.257, 0.23, 10.745], [2.193, 13.024, 12.606], [4.526, 10.11, 11.782], [8.001, 13.704, 8.87], [4.919, 4.405, 12.627], [11.188, 0.637, 5.542], [3.296, 12.41, 7.073], [13.021, 5.59, 6.14], [4.101, 14.402, 13.214], [4.856, 2.623, 4.046], [8.821, 6.341, 2.806], [7.5, 7.915, 12.859], [11.502, 8.527, 0.025], [8.172, 13.494, 6.537], [5.712, 6.822, 4.712], [3.597, 0.193, 0.936], [10.849, 2.962, 3.569], [6.755, 10.166, 6.387], [8.169, 0.903, 3.276], [13.07, 11.19, 11.623], [8.89, 1.247, 9.507], [12.789, 1.915, 8.058], [10.821, 1.877, 0.171], [2.702, 2.728, 10.262], [10.09, 4.059, 7.664], [5.732, 12.696, 3.987], [4.748, 7.743, 8.154], [13.974, 4.535, 10.853], [14.06, 2.571, 1.659], [10.508, 8.956, 9.411], [5.917, 7.001, 14.447], [11.032, 8.298, 5.2], [2.751, 3.287, 4.871], [0.468, 7.421, 2.431], [10.597, 0.381, 10.889], [0.728, 4.367, 12.805], [6.534, 4.041, 7.587], [0.369, 4.497, 7.075], [11.025, 7.245, 12.64], [4.246, 1.034, 9.858], [13.348, 13.513, 1.728], [0.348, 10.203, 12.78], [12.093, 3.245, 11.428], [9.176, 8.434, 3.743], [8.784, 3.09, 0.638], [9.893, 10.105, 0.606], [1.915, 6.236, 7.34], [3.958, 5.406, 2.193], [0.592, 7.198, 9.123], [11.706, 5.761, 8.078], [12.521, 11.42, 4.079], [7.403, 12.855, 12.024], [13.176, 13.438, 12.385], [3.211, 11.86, 10.869], [12.221, 8.235, 10.881], [2.794, 2.396, 1.07], [8.659, 5.493, 10.306], [7.469, 5.323, 4.473], [1.458, 11.217, 6.343], [0.458, 5.258, 3.328], [8.993, 13.555, 13.895], [10.235, 11.958, 4.189], [0.687, 12.126, 1.574], [14.251, 10.274, 0.502], [14.48, 8.814, 4.273], [9.921, 11.179, 9.713], [6.737, 1.311, 13.618], [6.976, 7.234, 10.751], [2.635, 0.149, 6.679]]}}, "run_times": ["melt and quench on a learned NEP in LAMMPS, and an anneal on PET-MAD-S 1.6, 6 runs (100 atoms): 1,408 to 1,487 s each on 4 vCPUs (AMD EPYC).", "r²SCAN+rVV10 relaxation in VASP, 6 runs (100 atoms): 805 to 4,456 s each on 16 vCPUs (AMD EPYC).", "r²SCAN response to a field in VASP, 3 runs (100 atoms): 1,683 to 7,511 s each on 16 vCPUs (AMD EPYC).", "r²SCAN+rVV10 force constants in VASP, 3 runs (100 atoms): 509 to 883 s each on 16 vCPUs (AMD EPYC).", "r²SCAN+rVV10 elastic constants in VASP, 6 runs (100 atoms): 985 to 1,471 s each on 16 vCPUs (AMD EPYC).", "HSE06 levels in VASP, 4 runs (100 atoms): 173 to 304 s each on 16 vCPUs (AMD EPYC).", "r²SCAN optical spectrum in VASP, 4 runs (100 atoms): 659 to 960 s each on 16 vCPUs (AMD EPYC, Intel Xeon).", "r²SCAN response to a field in VASP, with no result: 223 s on 16 vCPUs (AMD EPYC)."]}